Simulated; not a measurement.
{"formula": "MgTiNi2Bi2", "space_group": "I-42d", "property": "Pockels effect", "method": {"name": "r²SCAN perturbation theory for χ⁽²⁾, the Raman tensors, the Born charges and the vibrations at Γ, in a clamped cell at 0 K and at low optical frequency", "program": "The DFT code, with our own scripts for combining those by Veithen, Gonze and Ghosez's formula", "known_error": "The error of these figures isn't known, since our tests against measurement counted no such run."}, "notes": ["If spin–orbit coupling, which this response leaves out, makes the real gap narrower than r²SCAN's is without it, the electrons' response is probably larger, and if it closes or inverts the gap these values don't hold.", "The remaining notes are on the crystal's structure and ground state.", "Without spin–orbit coupling, the gap in r²SCAN of a compound of Pb, Bi or Po can be far wider than the real one, as it is in PbTe and Bi₂Te₃."], "caution": "Some of these results are doubtful; see the notes after them.", "structure": {"cell": {"a": 6.1, "c": 12.234}, "sites": [["Mg", "4a", 0, 0, 0], ["Ti", "4b", 0, 0, 0.5], ["Ni", "8d", 0.272, 0.25, 0.125], ["Bi", "8c", 0, 0, 0.2455]], "relaxed_in": "r²SCAN", "starting_structure": "a calculated one from the Open Quantum Materials Database"}, "values": {"largest_r_pm_per_V": null, "largest_n3r_pm_per_V": null, "largest_n3r_over_the_permittivity_along_the_field_pm_per_V": null}, "ground_state": {"method": "r²SCAN", "program": "dft", "energy_above_hull_meV_per_atom": 0, "magnetic_order": "none"}, "notes_on_the_results": {"notes": ["This run failed a check, so its figures are only in these notes, as calculated, and aren't given as values. In r²SCAN the least direct gap is only 0.40 eV, under our limit of 0.7 eV, below which a response of third order depends strongly on the gap, and may not be converged.", "The electrons' response keeps r²SCAN's own gap, which is about 0.4 eV on its k-mesh, though a mesh can miss the band edges. The cell is clamped, as above its acoustic resonances, so the part that a piezoelectric strain adds is left out.", "r in pm/V, with its electrons' and its ions' parts in brackets, and x, y and z along a, b and c: r₄₁ = +6.50 (+7.16, −0.66), r₆₃ = +6.49 (+7.10, −0.61), and symmetry gives the rest.", "The largest coefficient for any polarisation of the light and direction of the field is 7.50 pm/V, for light polarised at θ = 55° from z and φ = 45° from x, and a field at θ = 55° from z and φ = 45° from x. The clamped permittivity along that field is 32.7.", "Of that coefficient, taken as positive, the electrons give +8.24 pm/V and the ions −0.74. The ions' largest parts come from the vibrations at 232 cm⁻¹ (−0.19 pm/V, with its kinetic energy 43% on Mg, 28% on Ti and 23% on Ni), 244 cm⁻¹ (−0.12 pm/V, with 70% on Mg and 25% on Ni) and 224 cm⁻¹ (−0.11 pm/V, with 78% on Ti and 13% on Ni).", "The electrons' refractive index n at low frequency is 5.138 for light polarised across c and 5.117 along it. A field E changes the refractive index n by −n³rE/2.", "The product n³r reaches 1013 pm/V, for about the same light and field as r.", "The ratio of n³r to the clamped permittivity along the field reaches 31.0 pm/V, for about the same light and field as r."]}, "run_times": {"this_property": ["r²SCAN DFPT Raman tensors and χ⁽²⁾ with their ground state (12 atoms, 4×4×4 k-mesh, 10×10×10 k-mesh for the density and further k-points of its own for the field's response): 27 min on 16 vCPUs (Intel Xeon).", "r²SCAN DFPT Γ-point phonons, permittivity and Born charges with their ground state (12 atoms, 200 k-points, further k-points of its own for the field's response): 1.9 min on 16 vCPUs (AMD EPYC).", "Together these used 7.8 vCPU-hours."]}}